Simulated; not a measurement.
{"formula": "MoPd4", "space_group": "I4/m", "property": "orbital make-up of the electronic states", "method": {"name": "r²SCAN, with Löwdin's projections of the states", "program": "our DFT code", "known_error": "In our tests on 61 crystals, our DFT code and VASP agreed within 0.05 eV on a centre and 1 point on a share nine times in ten, but another choice of orbitals often changes a share by 10 to 60% of itself, and typically moves a centre by 0.1 eV, or by 0.3 for an early metal's d and 0.7 for a metal's p."}, "notes": ["Our DFT code projects the states on free atoms' orbitals, made orthogonal by Löwdin's method, and our own script averages over energy, so counts and shares are approximate.", "A shell's centre is the mean energy of the middle 80% of its filled states, over all its element's atoms, and its marks are the means around their 10% and 90% points. Its count includes its share of the bonds, so a formally empty shell has one too.", "Energies are from the Fermi level, and states are counted down to −12 eV, or −17 for Mo 4d. A shell may have gaps between its marks, so its centre is a mean and needn't be a level. Weight in a distant band can pull a mark far out, and the centre too.", "Densities of states are of both spins, and are converged to about 5%, except beside narrow peaks and in dips. Those at the Fermi level are averaged over about 0.1 eV, so beside a steep edge they take in its tail.", "The rest of the states lies in shells that aren't named, such as most elements' outer s, or in no orbital, as between the atoms. Most metals' empty p shells aren't projected on, so their neighbours' counts and shares take in part of that weight."], "structure": {"cell": {"a": 6.209, "c": 3.842}, "sites": [["Mo", "2a", 0, 0, 0], ["Pd", "8h", 0.2054, 0.3979, 0]], "relaxed_in": "r²SCAN", "starting_structure": "a calculated one from the Open Quantum Materials Database"}, "values": {"filled_shells": {"Mo 4d": {"electrons_per_atom": 5.0, "centre_eV": -2.78, "lower_mark_eV": -5.3, "upper_mark_eV": -0.4}, "Pd 4d": {"electrons_per_atom": 9.2, "centre_eV": -3.2, "lower_mark_eV": -5.2, "upper_mark_eV": -1.1}}, "states_at_the_fermi_level_per_eV_per_atom": 0.89, "mean_states_per_eV_per_atom_in_ranges_from_the_fermi_level": {"−1.5 to 0 eV": 1.05, "−0.3 to 0 eV": 0.76, "0 to 0.3 eV": 0.72, "0 to 1.5 eV": 0.85}, "shares_at_the_fermi_level_percent": {"Pd 4d": 43, "Mo 4d": 39, "the rest": 18}, "states_at_the_fermi_level_per_eV_per_atom_of_its_element": {"Mo 4d": 1.74, "Pd 4d": 0.48}}, "ground_state": {"method": "r²SCAN", "program": "our DFT code", "energy_above_hull_meV_per_atom": 11, "magnetic_order": "none"}, "notes_on_the_results": {"notes": ["Within 1.5 eV of the Fermi level the density of states, per eV and atom and averaged over about 0.1 eV, is highest (1.66) at −0.75 eV. Within 1.5 eV of the Fermi level it is lowest (0.40) at +0.40 eV."]}, "run_times": {"this_property": ["Our DFT code, r²SCAN single point with density of states (5 atoms, 11×11×11 k-mesh, 20×20×20 k-mesh for the density of states): 23 s on 16 vCPUs (AMD EPYC)."]}}